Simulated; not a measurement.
{"series": "Ag adatoms on metals' bcc (211) faces", "what_changes": "the substrate's metal", "about": "These values are gathered from the members' own records, and the series may have further members that aren't given here. A pair of members is compared in the methods that have both. The methods disagree on it if two put it in opposite orders, each by more than any stated margin, and it's otherwise too close to tell if one is within that margin. Signs are counted likewise. A percentage is null where the mean size is within the margin. Agreement between methods doesn't show that they're right.", "quantities": [{"quantity": "barrier for hopping, in the easiest direction, in eV", "methods_and_checks": ["Plane-wave PAW in the DFT code. Sites and paths were searched on a learned potential that was corrected to each member's first method, and were converged in every semilocal one, while any hybrid's values are single points. A barrier for hopping is the highest saddle on the lowest route that was found from the adatom's lowest site to a copy of it, less that site's energy. On flat faces, mostly of metals, r²SCAN+rVV10's barriers have a median error of 26% against 87 measurements, which misses our mark of 20%."], "members": [{"member": "Mo(211)", "note": "Its own record lists a doubt.", "r²SCAN+rVV10": 0.218, "PBEsol": 0.211, "RPBE": 0.169}, {"member": "W(211)", "note": "Its own record lists a doubt.", "PBEsol": 0.256, "r²SCAN+rVV10": 0.248, "RPBE": 0.208}], "agreement": {"margin": 0.02, "all methods": {"on_each_member's_sign": {"agree": 2, "disagree": 0}, "on_each_pair's_order": {"agree": 1, "disagree": 0}}, "PBEsol against r²SCAN+rVV10": {"on_each_member's_sign": {"agree": 2, "disagree": 0}, "on_each_pair's_order": {"agree": 1, "disagree": 0}, "mean_difference": 0.0005, "mean_absolute_difference_as_percent_of_the_mean_size": 3.2, "mean_absolute_difference_in_changes_between_members_as_percent_of_their_mean_size": 50.0}, "RPBE against r²SCAN+rVV10": {"on_each_member's_sign": {"agree": 2, "disagree": 0}, "on_each_pair's_order": {"agree": 1, "disagree": 0}, "mean_difference": -0.0445, "mean_absolute_difference_as_percent_of_the_mean_size": 19.1, "mean_absolute_difference_in_changes_between_members_as_percent_of_their_mean_size": 30.0}}}, {"quantity": "barrier for hopping, in any other direction, in eV", "methods_and_checks": ["Plane-wave PAW in the DFT code. Sites and paths were searched on a learned potential that was corrected to each member's first method, and were converged in every semilocal one, while any hybrid's values are single points. A barrier for hopping is the highest saddle on the lowest route that was found from the adatom's lowest site to a copy of it, less that site's energy. On flat faces, mostly of metals, r²SCAN+rVV10's barriers have a median error of 26% against 87 measurements, which misses our mark of 20%."], "members": [{"member": "Mo(211)", "note": "Its own record lists a doubt.", "r²SCAN+rVV10": 0.878, "PBEsol": 0.895, "RPBE": 0.609}, {"member": "W(211)", "note": "Its own record lists a doubt.", "PBEsol": 0.744, "r²SCAN+rVV10": 0.696, "RPBE": 0.455}], "agreement": {"margin": 0.02, "all methods": {"on_each_member's_sign": {"agree": 2, "disagree": 0}, "on_each_pair's_order": {"agree": 1, "disagree": 0}}, "PBEsol against r²SCAN+rVV10": {"on_each_member's_sign": {"agree": 2, "disagree": 0}, "on_each_pair's_order": {"agree": 1, "disagree": 0}, "mean_difference": 0.0325, "mean_absolute_difference_as_percent_of_the_mean_size": 4.1, "mean_absolute_difference_in_changes_between_members_as_percent_of_their_mean_size": 17.0}, "RPBE against r²SCAN+rVV10": {"on_each_member's_sign": {"agree": 2, "disagree": 0}, "on_each_pair's_order": {"agree": 1, "disagree": 0}, "mean_difference": -0.255, "mean_absolute_difference_as_percent_of_the_mean_size": 32.4, "mean_absolute_difference_in_changes_between_members_as_percent_of_their_mean_size": 15.4}}}, {"quantity": "adsorption energy, in eV", "methods_and_checks": ["Plane-wave PAW in the DFT code. Sites and paths were searched on a learned potential that was corrected to each member's first method, and were converged in every semilocal one, while any hybrid's values are single points. An adsorption energy is from the clean slab and the free atom, and is negative where the atom binds. Against 26 measured adsorption energies of metal atoms, nearly all on metals, r²SCAN+rVV10's median error is 26% (0.53 eV; always guessing the measured median gives 15%), and it binds too strongly in 21. That misses our mark of 10%."], "members": [{"member": "Mo(211)", "note": "Its own record lists a doubt.", "r²SCAN+rVV10": -3.387, "PBEsol": -3.384, "RPBE": -2.456}, {"member": "W(211)", "note": "Its own record lists a doubt.", "PBEsol": -3.465, "r²SCAN+rVV10": -3.473, "RPBE": -2.518}], "agreement": {"margin": 0.02, "all methods": {"on_each_member's_sign": {"agree": 2, "disagree": 0}, "on_each_pair's_order": {"agree": 1, "disagree": 0}}, "PBEsol against r²SCAN+rVV10": {"on_each_member's_sign": {"agree": 2, "disagree": 0}, "on_each_pair's_order": {"agree": 1, "disagree": 0}, "mean_difference": 0.0055, "mean_absolute_difference_as_percent_of_the_mean_size": 0.2, "mean_absolute_difference_in_changes_between_members_as_percent_of_their_mean_size": 5.8}, "RPBE against r²SCAN+rVV10": {"on_each_member's_sign": {"agree": 2, "disagree": 0}, "on_each_pair's_order": {"agree": 1, "disagree": 0}, "mean_difference": 0.943, "mean_absolute_difference_as_percent_of_the_mean_size": 27.5, "mean_absolute_difference_in_changes_between_members_as_percent_of_their_mean_size": 27.9}}}]}